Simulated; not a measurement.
{"formula": "Pu2TiF8", "space_group": "C2/m", "property": "effective masses", "method": {"name": "r²SCAN+U without spin–orbit coupling or phonons, as the bare bands' conductivity masses, averaged over each edge's carriers at 300 K", "program": "The DFT code and BoltzTraP2 26.3.1"}, "notes": ["A carrier's mass is the harmonic mean over directions.", "The distance to the next band is the least at one k-point, among the states within 0.1 eV of the edge.", "The moments are held in their order, which a real crystal may have lost at 300 K. Another order, even of nearly the same energy, can halve or double a heavy mass.", "Values are capped at 50 mₑ. A heavier mass is only rough, and the interpolation's noise can make it far too light.", "These masses can depend strongly on the U, and with the same U two codes differed by a quarter in one of our tests. Real carriers in such a crystal may hop as small polarons, which are left out.", "In reality an actinide's 5f bands are much changed by spin–orbit coupling and by correlation, which are left out, so the figures for any edge that is made of them are only a rough guide.", "The remaining notes are on the crystal's structure and ground state.", "A partly filled 5f shell has several states in r²SCAN, and a calculation can end in one that is up to 0.1 eV per atom above the lowest, with another gap and another ranking of the magnetic orders.", "r²SCAN puts the filled 5f levels of plutonium too high and the empty ones too low, so the real gap may be much wider than r²SCAN's, as it was by 1.5 to 2 eV in our tests of three dioxides.", "r²SCAN+U can choose the wrong magnetic order, or give one to a crystal that really has none."], "caution": "Some of these results are doubtful; see the notes after them.", "structure": {"cell": {"a": 10.099, "b": 7.428, "c": 4.715, "beta": 108.85}, "sites": [["Pu", "4i", 0.3289, 0, 0.6337], ["Ti", "2a", 0, 0, 0], ["F", "4i", 0.1309, 0, 0.7712], ["F", "4i", 0.4174, 0, 0.1937], ["F", "8j", 0.143, 0.1865, 0.2723]], "relaxed_in": "r²SCAN+U (U = 1.4 eV on Ti)", "starting_structure": "a calculated one from the Alexandria database"}, "values": {"electron_mass_mₑ": 15, "electron_masses_by_direction_mₑ": {"along a": 4.9, "normal to the ab plane": "over 50", "along b": "over 50"}, "electron_density_of_states_mass_mₑ": 20, "effective_density_of_conduction_states_at_300_K_per_cm3": 2.3e+21, "distance_to_the_next_conduction_band_of_its_spin_eV": 0.09, "hole_mass_mₑ": 24, "hole_masses_by_direction_mₑ": {"along a": 9.7, "along b": 50, "normal to the ab plane": "over 50"}, "hole_density_of_states_mass_mₑ": 18, "effective_density_of_valence_states_at_300_K_per_cm3": 1.9e+21, "distance_to_the_next_valence_band_of_its_spin_eV": 0.67}, "ground_state": {"method": "r²SCAN+U", "program": "dft", "energy_above_hull_meV_per_atom": 95, "magnetic_order": "antiferromagnetic"}, "notes_on_the_results": {"notes": ["Electrons: 4.90 mₑ along a, 830 normal to the ab plane and 6500 along b, with a harmonic mean of 14.6. Their density-of-states mass, with all bands and valleys, is 20.1 mₑ. At the edge's own wavevector, the next band of its spin lies 0.18 eV higher. Among the states within 0.1 eV of the edge, that vertical distance falls to about 0.09 eV.", "Holes: 9.74 mₑ along a, 49.7 along b and 9300 normal to the ab plane, with a harmonic mean of 24.4. Their density-of-states mass, with all bands and valleys, is 18.2 mₑ. At the edge's own wavevector, the next band of its spin lies 0.72 eV lower. Among the states within 0.1 eV of the edge, that vertical distance falls to about 0.67 eV.", "The gap of these bands, 0.14 eV, is well under HSE06's, 0.46, so their edges may be other states than the real ones, or have other shapes.", "The real crystal may be a metal, without these band edges.", "The magnetic cell is twice as large as the crystal's primitive cell. That folds the bands, so the next band can be the same one, brought from another wavevector.", "The remaining notes are on the crystal's structure and ground state.", "The ground state's moments on plutonium are the spins alone, without the orbital moments that spin–orbit coupling brings. The real moments on plutonium, and their order, may be quite different, or they may vanish."], "on_the_method": {"known_error": "We have no test on magnets or on bands as narrow as its electrons' and holes', whose masses depend strongly on the functional and the U, and whose real carriers often hop as small polarons."}}, "run_times": {"this_property": ["r²SCAN+U single point with band energies, 5 runs (22 atoms, 300 k-points, spin-polarised): from 3.5 min (bands at 2 k-points) to 4.7 min (bands at 294 k-points) on 16 vCPUs (Intel Xeon), summing to 21 min.", "BoltzTraP2, band interpolation and Boltzmann transport (22 atoms, 10 bands, 319 irreducible k-points): 4 s on 4 vCPUs (AMD EPYC).", "Together these used 5.5 vCPU-hours."]}}